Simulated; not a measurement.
{"formula": "LaRhGe2Si", "space_group": "I4mm", "property": "electric field gradients and quadrupole couplings", "method": {"name": "r²SCAN", "program": "dft", "known_error": "In our tests on 74 crystals, 83 quadrupole couplings of various elements lay typically 10% from the measured ones, and within 25% four times in five, though small ones can be far off."}, "notes": ["The gradients are for atoms at rest. Vzz is the tensor's principal value of largest size. A coupling is the size of eQVzz/h, for the isotope's tabulated quadrupole moment Q (Stone, IAEA, INDC(NDS)-0833, 2021)."], "caution": "Some of these results are doubtful; see the notes after them.", "structure": {"cell": {"a": 4.402, "c": 9.911}, "sites": [["La", "2a", 0, 0, 0], ["Rh", "2a", 0, 0, 0.3496], ["Ge", "4b", 0, 0.5, 0.2382], ["Si", "2a", 0, 0, 0.584]], "relaxed_in": "r²SCAN", "starting_structure": "a calculated one from the Open Quantum Materials Database"}, "values": {"sites": {"La": {"Vzz_1e21_V_per_m2": 3.11, "asymmetry": 0.0, "Vzz_axis": "along c (towards a neighbouring Rh)", "isotope": "139La", "quadrupole_coupling_size_MHz": 15.5, "highest_NQR_line_MHz": 3.32}, "Rh": {"Vzz_1e21_V_per_m2": -3.95, "asymmetry": 0.0}, "Ge": {"Vzz_1e21_V_per_m2": 13.9, "asymmetry": 0.1, "isotope": "73Ge", "quadrupole_coupling_size_MHz": 66.0, "highest_NQR_line_MHz": 11.0}, "Si": {"Vzz_1e21_V_per_m2": -3.39, "asymmetry": 0.0}}}, "ground_state": {"method": "r²SCAN", "program": "dft", "energy_above_hull_meV_per_atom": 13, "magnetic_order": "none"}, "notes_on_the_results": {"notes": ["At Rh, Ge and Si, a coarser mesh of k-points may change the gradient by up to a quarter, or by 0.04 × 10²¹ V/m² where it is small."]}, "run_times": {"this_property": ["r²SCAN single point with electric field gradients, 2 runs (5 atoms): 21 s (2,025 k-points) and 38 s (4,500 k-points) on 4 vCPUs (AMD EPYC)."]}}